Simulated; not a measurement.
{"formula": "Al2Cr4Se9", "space_group": "P-3c1", "property": "Bader charges", "method": {"name": "r²SCAN, with Bader's analysis of the density", "program": "our DFT code", "known_error": "In our tests on over 100 crystals, our DFT code's and VASP's mean charges of an element differed by 0.01 e in the median, and by about 0.3 e at most, in perchlorates, where our DFT code's match a calculation with all the electrons."}, "notes": ["Sites are numbered by element in the order of the structure's list, and are given only where an element's atoms differ by 0.05 e or more.", "A Bader charge is not an oxidation state: in a salt it's usually smaller, and in an alloy it also counts how the atoms share the space.", "Our own script averages the atoms' charges, and gives any maximum of the density on a bond between two like atoms of a non-metal or metalloid to those atoms.", "The remaining notes are on the crystal's structure and ground state.", "r²SCAN can choose the wrong magnetic order, or give one to a crystal that really has none."], "caution": "The crystal's structure or ground state is in some doubt; see the notes after the results.", "values": {"mean_charges_e": {"Al": 2.22, "Cr": 1.27, "Se": -1.06}, "charges_of_unlike_sites_e": {"Se1": -1.14, "Se2": -1.02}, "mean_basin_volumes_Å3": {"Al": 5.6, "Cr": 10.9, "Se": 27.6}}, "structure": {"cell": {"a": 6.386, "c": 17.167}, "sites": [["Al", "4c", 0, 0, 0.1531], ["Cr", "4d", "1/3", "2/3", 0.012], ["Cr", "4d", "1/3", "2/3", 0.321], ["Se", "6f", 0.3083, 0, 0.25], ["Se", "12g", 0.0257, 0.3593, 0.9168]], "relaxed_in": "r²SCAN", "starting_structure": "a calculated one from the Alexandria database"}, "ground_state": {"method": "r²SCAN", "program": "our DFT code", "energy_above_hull_meV_per_atom": 66, "magnetic_order": "ferromagnetic"}, "notes_on_the_results": {"notes": ["The remaining notes are on the crystal's structure and ground state.", "The gap depends on the magnetic order: on the k-points of the final runs in r²SCAN, an order with opposed spins at +15.2 meV per Cr has a gap about 0.5 eV wider than the given order's.", "Without a U, the gap in r²SCAN of a compound with moments on an open d shell can be several times too narrow."]}, "run_times": {"this_property": ["Our DFT code, r²SCAN single point with Bader charges (30 atoms, 72 k-points, spin-polarised): 75 s on 16 vCPUs (Intel Xeon)."]}}